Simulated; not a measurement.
{"formula": "MnSiO3", "space_group": "P-1", "property": "refractive index and optical absorption", "method": {"name": "r²SCAN+U by independent particles, moved to HSE06's gap, without excitons, local fields, phonons or spin–orbit coupling", "program": "dft", "known_error": "We have no test on magnets, and in our tests on 54 other crystals with direct gaps over 1.2 eV, it missed the refractive index measured below the gap by 3% on average."}, "notes": ["In a magnet one shift for all transitions is crude, and those within an ion's own shell, which colour many such crystals, are missing. Its magnetic order, with its orbitals, has less symmetry than the given structure, and so adds to any difference between polarisations. Domains, or warmth, would average that part out.", "The onsets share the error of HSE06's gap. We have no test on such salts of divalent manganese, and in our tests on ten ionic halides without moments, to which it gave 4 to 6 eV, HSE06 was 1.1 to 2.6 eV narrower than the measured band gap.", "The remaining notes are on the crystal's structure and ground state.", "In our tests on oxides of divalent Mn or Ni, the gap in r²SCAN with a U was mostly too narrow, by up to 1.8 eV.", "r²SCAN+U can choose the wrong magnetic order, or give one to a crystal that really has none."], "caution": "The crystal's structure or ground state is in some doubt; see the notes after the results.", "structure": {"cell": {"a": 6.73, "b": 7.613, "c": 16.004, "alpha": 91.96, "beta": 96.12, "gamma": 94.8}, "sites": [["Mn", "2i", 0.0429, 0.0678, 0.1047], ["Mn", "2i", 0.0675, 0.5341, 0.606], ["Mn", "2i", 0.1595, 0.6146, 0.8059], ["Mn", "2i", 0.1725, 0.145, 0.3129], ["Mn", "2i", 0.1958, 0.6888, 0.0174], ["Mn", "2i", 0.2631, 0.2395, 0.5081], ["Mn", "2i", 0.3759, 0.8518, 0.2066], ["Si", "2i", 0.1205, 0.2065, 0.7517], ["Si", "2i", 0.2201, 0.8368, 0.4704], ["Si", "2i", 0.2412, 0.2878, 0.9342], ["Si", "2i", 0.3193, 0.9186, 0.663], ["Si", "2i", 0.3234, 0.4541, 0.1899], ["Si", "2i", 0.4227, 0.5413, 0.3807], ["Si", "2i", 0.4924, 0.8201, 0.9119], ["O", "2i", 0.0332, 0.6939, 0.4807], ["O", "2i", 0.0591, 0.1687, 0.9705], ["O", "2i", 0.0692, 0.3985, 0.7234], ["O", "2i", 0.0697, 0.922, 0.2253], ["O", "2i", 0.1379, 0.3059, 0.1933], ["O", "2i", 0.155, 0.7685, 0.6899], ["O", "2i", 0.1681, 0.0188, 0.4286], ["O", "2i", 0.1773, 0.4854, 0.9287], ["O", "2i", 0.2355, 0.1141, 0.6788], ["O", "2i", 0.2497, 0.3871, 0.3947], ["O", "2i", 0.2556, 0.8453, 0.9072], ["O", "2i", 0.2769, 0.6197, 0.1342], ["O", "2i", 0.2837, 0.2207, 0.8386], ["O", "2i", 0.3414, 0.8988, 0.5626], ["O", "2i", 0.3515, 0.0165, 0.1019], ["O", "2i", 0.3547, 0.48, 0.5773], ["O", "2i", 0.3794, 0.738, 0.4178], ["O", "2i", 0.4182, 0.5567, 0.2786], ["O", "2i", 0.448, 0.2651, 0.9958], ["O", "2i", 0.4612, 0.0717, 0.2862], ["O", "2i", 0.4946, 0.6535, 0.8422]], "relaxed_in": "r²SCAN+U (U = 1.7 eV on Mn)", "starting_structure": "a measured one from the Crystallography Open Database"}, "values": {"refractive_index_at_long_wavelengths": 1.71, "electronic_permittivity": 2.93, "refractive_index_at_589_nm": 1.73, "refractive_index_at_589_nm_by_polarisation": {"at 26° from a": 1.72, "at 42° from b": 1.73, "at 48° from b": 1.74}, "birefringence_at_long_wavelengths": 0.015, "birefringence_at_589_nm": 0.016, "abbe_number": 56, "onset_of_direct_absorption_at_1_per_μm_eV": 5.33, "onset_above_band_gap_eV": 1.11, "onset_of_direct_absorption_at_10_per_μm_eV": 6.71, "direct_absorption_at_589_nm_per_μm": 0, "efficiency_of_an_ideal_solar_cell_0.5_μm_thick_by_direct_absorption_percent": 0.0}, "measured": ["Measured on MnSiO3 (rhodonite, P-1): refractive index 1.733 (at 589 nm).", "Measured on MnSiO3 (rhodonite, P-1): refractive index 1.724 (natural mineral).", "Measured on MnSiO3 (rhodonite, P-1): refractive index 1.73 (at 589 nm, single value for birefringent mineral).", "Measured on MnSiO3 (rhodonite, P-1): size of the birefringence 0.014 (at 589 nm).", "Measured on MnSiO3 (rhodonite, P-1): size of the birefringence 0.014 (natural gem material)."], "ground_state": {"method": "r²SCAN+U", "program": "dft", "energy_above_hull_meV_per_atom": 0, "magnetic_order": "ferrimagnetic", "kind_of_order_is_decided_in_this_method": false}, "notes_on_the_results": {"notes": ["Every transition is moved up by 0.99 eV, which makes the least direct gap 4.34 eV, as in HSE06. The band gap in HSE06 is 4.22 eV, and without a phonon or the flip of a spin nothing is absorbed between the two.", "The transition across r²SCAN+U's least direct gap, at Γ, is forbidden or nearly so: its Kane energy 2|p|²/m is under 0.01 eV. The first transition at that point whose mean Kane energy is 1 eV or more lies 2.13 eV higher.", "Direct absorption that is under 1 per μm, but can still matter in a thick piece, begins at the least direct gap of 4.34 eV.", "Some polarisation reaches 1 per μm at 5.29 eV, and at 5.43 eV all of them do, a spread of 0.14 eV. The first polarisation lies at 29° from c and the last at 17° from b, 81° apart.", "Up to 11 eV, the mean ε₂, smoothed, has a peak of 2.8 at 9.9 eV.", "The remaining notes are on the crystal's structure and ground state.", "The magnetic order is undecided, since the lowest states are too close to rank with confidence."]}, "run_times": {"this_property": ["HSE06 single point with band energies (70 atoms, 9 k-points, bands at 7 k-points, spin-polarised): 5.1 min on 32 vCPUs (Intel Xeon).", "r²SCAN+U single point with independent-particle optics (70 atoms, 60 k-points, 255 empty bands, spin-polarised): 72 min on 32 vCPUs (AMD EPYC).", "r²SCAN+U single point with independent-particle optics (70 atoms, 60 k-points, 1 k-point for the optics, 172 empty bands, spin-polarised): 15 min on 16 vCPUs (AMD EPYC).", "Together these used 45 vCPU-hours."]}}